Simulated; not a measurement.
{"film": "amorphous In–Ga–Zn oxide (In:Ga:Zn = 3:2:1)", "defect": "one Cl in place of an O", "series": "Cl atoms in place of O in amorphous In–Ga–Zn oxide (In:Ga:Zn = 3:2:1), from site to site", "method": "Plane-wave PAW DFT in our DFT code, at the one k-point (¼, ¼, ¼) and at the film's own fixed lattice. r²SCAN found the structures, with the middle of a smooth cutoff at 330 eV in the searches and then at 540 eV. HSE06, DD-PBE0 and HISS are single points at those structures, at 510 eV. DD-PBE0 has 1/ε∞ = 0.267 of exact exchange, by the film's calculated ε∞, and HISS is a double range-separated hybrid. An even number of electrons was relaxed without spin, and then tested for a lower magnetic state in r²SCAN, but not in the hybrids. \"HSE06, relaxed\" is no single point, but has each structure converged again in HSE06. At each charge DFT relaxed starting structures about the site. Where a first round of those gave a form of the wanted sort, with an even number of electrons, a learned potential proposed more. The lowest form of that sort was taken, which needn't be the lowest in the cell. Where hops were searched, it then settled, step by step, into any lower minimum that it reaches with its charge kept, either over less than 0.2 eV or, if that minimum is no hop away, by a way no higher than its lowest hop. The film wasn't annealed about it. At +1 it's the ion Cl⁻ at the chosen O's site, or within 2.5 Å of it. At −1, r²SCAN searched for a form that traps two further electrons on metals, of which one lies within 4.2 Å of that site or of the ion. Where there is none, or the level (+1/−1) lies over the conduction edge, it's a shallow donor as far as this search shows, and any such trap is at most metastable. Its starts had the ion at or beside its site, so that form and level are for an ion that has had no time to diffuse away. Parting into a neutral vacancy and a distant ion is often lower, and is estimated apart, where both were calculated. That adds the vacancy's formation energy to that of the added ion that is its cell's lowest in r²SCAN, with no interaction or barrier. Charge 0 wasn't searched, since all three traps of one electron that we tested gave it to the band in a larger cell. A formation energy has the Fermi level at the same method's conduction edge, counts Cl from ½Cl₂ and O from ½O₂ at rest, and has Kumagai and Oba's correction for a charge's images. A level (q/q′) is the Fermi level at which those charges' lowest forms tie. Unless they say otherwise, levels are counted from the same method's conduction edge in the perfect cell, with its atoms at rest, so a positive one is in the band. The valence edge is that cell's highest filled level, and a level under it means that the holes would rather be in the band. Two charges' forms may lie at different places, and what is calculated from both then includes the energy of that move. The edges are from a 2×2×2 mesh through Γ. Electrons that spread over more than a quarter of the atoms are the band's, and give no value. Atoms' charges and spins, lengths and harmonic wavenumbers are r²SCAN's, the last with all but the defect's own atoms held. A free energy adds the ideal gases, those atoms' modes and an O₂'s spin states, less the chosen O's three modes for each O of the film that those atoms include or replace, and no other change in the film's vibrations or edges. To see whether the glass itself had relaxed, each of r²SCAN's forms was undone and relaxed, which can miss a gain. A form one hop away wasn't, and may include one. It's the end of a hop that was recorded, and others may end lower. In, Ga and Zn count as bonded to O, F or N within 2.65, 2.35 and 2.5 Å, and to Cl within 0.35 more. Two anions are bonded within 2.1 Å, or 2.3 with Cl. A metal's count of O leaves out an added O₂. Its bond to O is broken or made if it passes that length by 0.15 Å on both sides. Coordinates are in Å from the middle of the defect's anions, or from the O that has most of a lone hole, as are a form's distances to the chosen site and to other forms. The film's change leaves out any atom that is added or taken out, with its bonds.", "film's_making": "The film is modelled by 8 cubic, periodic and stoichiometric cells of 174 atoms, with no surface and no hydrogen of their own. A learned potential cooled each from a melt, at 10 K/ps from 1,900 to 700 K, at no pressure. r²SCAN relaxed the cells to zero pressure, though a cube keeps a shear stress of about 1 GPa, and aged them: it put a vacancy (neutral, and +2) or a proton at each O, or a hydride beside each metal atom, relaxed, undid that and relaxed again, and kept any form that was over 0.04 eV lower with no O–O or metal–metal bond. A wider search can still find lower ones. A sputtered or ALD film isn't made so, and its structure may differ.", "known_errors": "At 30 sites of ten such defects in three compositions, r²SCAN's search was repeated with up to twice the starts and other random shakes. Of their 55 forms, 51 kept their energy within 0.05 eV. The other four differed by 0.3 to 0.5 eV (20 to 35% of r²SCAN's mean gap), two each way, so a search can miss a lower form. The two that fell were among the five traps beside F or Cl, so the level (+1/−1) may well be too high, there by 0.15 eV. In cells four times as large, relaxed again in r²SCAN at the lower cutoff and with no new search, 55 formation energies moved by 0.13 eV, and 39 levels by 0.12 (root mean squares; both about 9% of that gap). Those of charged added O, of two holes and of two trapped electrons moved by up to 0.5. At the same structures, 16 r²SCAN levels differed in VASP by 0.04 eV, and 47 formation energies by 0.08 (root mean squares; 3 and 6% of that gap). At 15 sites this defect's formation energy at +1 was higher there, by 0.13 eV (9%) on average, for a reason that we haven't traced. From each method's conduction edge, 27 two-electron levels of added O, and of N, F or Cl in an O's place, lay on average 0.60 eV higher in r²SCAN than in the RPA with G₀W₀'s edge, and 0.42 higher in HSE06 (20 and 14% of G₀W₀'s gap). DD-PBE0's and HISS's differed from the RPA's by 2 and 4% of it (root mean squares).", "lab_check": "No energy or level of this defect in an amorphous film was compared with a measurement, so those and their trends with composition are unchecked. In crystals, the enthalpies of making ZnCl₂, GaCl₃ and InCl₃ from their metals' oxides and Cl₂, with O₂ given off, were compared with measured ones, at 298 K and with r²SCAN's harmonic modes. HSE06's were 0.06 eV off for each Cl (a root mean square; 25% of these small enthalpies), within our bar of 0.2 eV, r²SCAN's 28%, DD-PBE0's 24% and HISS's 9%. HSE06's changes between metals were off by 12% of the measured changes, within our bar of 50%. None has dispersion, which would lower these open crystals, so errors may cancel there. HSE06's gap of amorphous InGaZnO₄ is 21% under measured ones, and DD-PBE0's and HISS's are 8 to 9% over.", "cell": {"atoms": "In36 Ga24 Zn12 O102", "side_Å": 13.07, "film's_density_g/cm³": 6.15}, "site": "cell 7, site 80 (In2Ga2), an O that was chosen at random, apart from its cell's others", "that_O_in_the_perfect_film": {"its_metals_(and_how_many_O_each_has)": "Ga at 1.88 Å (4 O), Ga at 1.89 Å (4 O), In at 2.25 Å (6 O), In at 2.29 Å (6 O)", "Bader_charge_e": -1.33, "electron's_potential_energy_over_the_mean_at_O_eV": -0.44, "atoms_within_3.5_Å_of_it_xyz": "O 0.00 0.00 0.00; Ga 0.39 1.65 0.81; Ga 1.09 -1.19 0.98; In -2.22 -0.33 -0.12; In 0.61 -0.90 -2.02; O 1.29 -2.33 -0.53; O -0.10 -1.75 2.19; O 1.72 2.29 -0.36; O -1.62 -0.91 -2.21; O -0.82 2.77 -0.04; O 0.06 0.99 -2.74; O 0.70 1.24 2.56; O 2.85 -0.69 1.04; O -2.48 0.26 1.87; O -2.15 -2.44 -0.06; O 2.73 -0.26 -1.78"}, "cell's_gap_eV": {"r²SCAN": 1.29, "HSE06": 2.39, "DD-PBE0": 3.25, "HISS": 3.32, "HSE06, relaxed": 2.43}, "calculated_static_permittivity_in_the_correction": 14.0, "charges": [{"charge": "+1", "starting_structures": "26", "it_is": "a chloride ion", "its_anions": [{"atom": "Cl", "its_metals_(and_how_many_O_each_has)": "Ga at 2.29 Å (3 O), Ga at 2.41 Å (3 O), In at 2.93 Å (5 O)", "Bader_charge_e": -0.63}], "from_the_chosen_site_Å": 0.61, "film's_change": {"furthest_move": "In by 1.35 Å", "move_over_0.5_Å": "5 In, 6 O and 2 Ga", "bonds_broken": "6 In–O", "bonds_made": "7 In–O, 2 Ga–O and 1 Zn–O"}, "atoms_within_3.5_Å_xyz": "Cl 0.00 0.00 0.00; Ga 1.49 -1.46 0.94; Ga 1.12 2.00 0.72; O 0.52 0.58 -2.81; In 1.19 -1.33 -2.32; O 0.36 -1.95 2.25; O 1.61 -2.56 -0.59; O -2.44 0.00 1.91; O 2.28 2.01 -0.70; O -0.01 3.12 -0.22; In -3.04 -0.75 0.12; O -1.88 -2.49 -0.29; O 1.54 1.55 2.36; O -3.03 1.09 -1.12", "its_own_atoms'_wavenumbers_cm⁻¹": [272, 228, 178], "formation_energy_eV": {"r²SCAN": 1.95, "HSE06": 2.16, "DD-PBE0": 2.51, "HISS": 2.59, "HSE06, relaxed": 2.2}, "of_which_the_images'_correction_in_r²SCAN_eV": 0.14, "to_add_for_a_free_energy_eV": {"against": "1 bar of Cl₂ and 0.2 bar of O₂"}}, {"charge": "−1", "starting_structures": "47, of which 31 shared their charge with a band, or had no bond to hold it", "it_is": "a chloride ion, with two electrons trapped near it", "its_anions": [{"atom": "Cl", "its_metals_(and_how_many_O_each_has)": "Ga at 2.32 Å (3 O), Ga at 2.61 Å (2 O), In at 2.65 Å (5 O), In at 2.93 Å (5 O)", "Bader_charge_e": -0.67}], "trapped_electrons": {"of_the_highest_filled_level": "Ga with 2 O has 34% (and gains 0.97 e)"}, "from_the_chosen_site_Å": 0.63, "film's_change": {"furthest_move": "O by 1.39 Å", "move_over_0.5_Å": "2 O, 1 Ga and 2 In", "bonds_broken": "3 In–O and 1 Ga–O", "bonds_made": "3 In–O and 1 Zn–O"}, "atoms_within_3.5_Å_xyz": "Cl 0.00 0.00 0.00; Ga 1.26 -1.75 0.85; Ga 1.09 2.28 0.66; In -2.45 -0.92 -0.41; O 1.94 1.96 -0.97; In 0.75 -1.47 -2.42; O -0.06 -2.23 1.94; O 0.15 0.42 -3.03; O -2.66 -0.24 1.54; O -0.34 3.05 -0.39; O 1.28 -2.76 -0.77; O -1.51 -1.45 -2.44; O 2.99 -1.24 0.79", "its_own_atoms'_wavenumbers_cm⁻¹": [264, 226, 153], "trapped_electrons'_Kohn–Sham_level_from_the_conduction_edge_eV": {"r²SCAN": -0.65, "HSE06": -1.24, "DD-PBE0": -2.03, "HISS": -1.81, "HSE06, relaxed": -1.3}, "formation_energy_eV": {"r²SCAN": 3.44, "HSE06": 3.38, "DD-PBE0": 3.0, "HISS": 3.17, "HSE06, relaxed": 3.35}, "of_which_the_images'_correction_in_r²SCAN_eV": 0.05, "to_add_for_a_free_energy_eV": {"against": "1 bar of Cl₂ and 0.2 bar of O₂"}}], "between_the_charges'_forms_in_r²SCAN_Å": {"+1 and −1": 0.4}, "levels_from_the_conduction_edge_eV": {"(+1/−1)": {"r²SCAN": 0.74, "HSE06": 0.61, "DD-PBE0": 0.25, "HISS": 0.29, "HSE06, relaxed": 0.58}}, "stablest_of_these_charges_at_the_conduction_edge,_before_any_hop": {"r²SCAN": "+1", "HSE06": "+1", "DD-PBE0": "+1", "HISS": "+1", "HSE06, relaxed": "+1"}, "those_methods_agree_on_it": true, "formation_energy_of_this_site's_bare_vacancy,_before_any_settling_elsewhere,_by_charge_eV": {"+2": {"r²SCAN": 4.0, "HSE06": 4.21, "DD-PBE0": 5.0, "HISS": 5.49, "HSE06, relaxed": 4.24}, "0": {"r²SCAN": 3.92, "HSE06": 3.8, "DD-PBE0": 3.85, "HISS": 4.29, "HSE06, relaxed": 3.77}}, "energy_of_filling_it_from_½Cl₂,_with_electrons_at_the_conduction_edge_eV": {"from charge 0 to +1": {"r²SCAN": -1.97, "HSE06": -1.64, "DD-PBE0": -1.34, "HISS": -1.7, "HSE06, relaxed": -1.57}, "from charge +2 to +1": {"r²SCAN": -2.05, "HSE06": -2.05, "DD-PBE0": -2.49, "HISS": -2.91, "HSE06, relaxed": -2.04}}, "if_it_parts_into_that_vacancy_and_a_distant_ion": {"added_ions_compared_in_this_cell": 1, "formation_energy_of_the_lowest_at_−1_eV": {"r²SCAN": -0.32, "HSE06": -0.19, "DD-PBE0": -0.6, "HISS": -0.79, "HSE06, relaxed": -0.24}, "its_sum_with_the_neutral_vacancy's_eV": {"r²SCAN": 3.6, "HSE06": 3.61, "DD-PBE0": 3.25, "HISS": 3.51, "HSE06, relaxed": 3.53}, "that_sum_over_the_searched_form_at_−1_eV": {"r²SCAN": 0.16, "HSE06": 0.23, "DD-PBE0": 0.25, "HISS": 0.33, "HSE06, relaxed": 0.18}, "level_(+1/−1)_with_that_sum,_from_the_conduction_edge_eV": {"r²SCAN": 0.82, "HSE06": 0.73, "DD-PBE0": 0.37, "HISS": 0.46, "HSE06, relaxed": 0.67}}, "notes": ["At charge +1, this is the form into which it settled while its hops were searched, 0.72 eV under the first search's lowest in r²SCAN. ", "At charge +1, the film doesn't go back once the defect is undone, but in r²SCAN stays 0.06 eV over where it began.", "In r²SCAN, HSE06, DD-PBE0, HISS and relaxed HSE06 it's a shallow donor here, unless the ion can leave its site behind, and this form at −1 is at most metastable."], "note_on_the_runs": "A run of rough relaxations has up to four, with the time of all and the steps of the longest.", "run_times": ["rough r²SCAN relaxations of a search, in our DFT code, 43 runs (174 atoms): 183 to 2,275 s each on 4 vCPUs (AMD EPYC, AMD EPYC 9755, Intel Xeon).", "relaxations with a learned potential, and not DFT (174 atoms): 6 s on one shared H100.", "r²SCAN relaxation and single point, in our DFT code, 4 runs (174 atoms): 216 to 285 s each on 8 vCPUs (AMD EPYC, AMD EPYC 9755, Intel Xeon).", "single points in HSE06, DD-PBE0, HISS, with the search for lower states, in our DFT code, 3 runs (174 atoms): 43 to 54 s each on one H100.", "HSE06 relaxation and single point, in our DFT code, 3 runs (174 atoms): 24 to 29 s each on one H100.", "r²SCAN force constants by finite differences, in our DFT code, 4 runs (174 atoms): 220 to 262 s each on 8 vCPUs (AMD EPYC, AMD EPYC 9755).", "the molecule Cl₂ in each method, with its modes, in our DFT code (2 atoms): 168 s on 8 vCPUs (AMD EPYC).", "the molecule O₂ in each method, in our DFT code (2 atoms): 291 s on 8 vCPUs (AMD EPYC).", "rough r²SCAN relaxations of a search, in our DFT code (174 atoms): 15 s on one H200.", "r²SCAN relaxation and single point, in our DFT code (174 atoms): 17 s on one H200.", "single points in HSE06, DD-PBE0, HISS, with the search for lower states, in our DFT code (174 atoms): 40 s on one H200.", "HSE06 relaxation and single point, in our DFT code (174 atoms): 29 s on one H200.", "single points in r²SCAN, HSE06, DD-PBE0, HISS, with the search for lower states, in our DFT code (174 atoms): 172 s on one H200.", "single points in HSE06, with the search for lower states, in our DFT code (174 atoms): 41 s on one H200."]}